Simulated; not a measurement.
{"material": "P6₃/mmc C(0001) on P4₂/mnm CoGa₃(111)", "family": "joints between two conductors", "design": {"substrate": "CoGa3", "film": "C P6_3/mmc", "fit": 1}, "method": "One abrupt interface between two stoichiometric slabs in vacuum, at 0 K, with the film strained to the substrate. Indices are on the axes of each space group's standard setting. Each crystal was relaxed beforehand in r²SCAN+rVV10 in VASP. The learned potential PET-MAD ranked its faces and endings, and with D3 chose the arrangement, and but for magnetic metals and some other magnets set the film's thinning and inner displacements and each slab's far face, which DFT holds as they are. r²SCAN+rVV10 in our DFT code (PAW, 480 eV, dipole correction) relaxed up to 6 Å on each side of the interface, and the same atoms of each slab alone, for up to three pairs of endings. The values are those of the pair with the highest work of separation less the cost of its two cuts, which is the potential's less what the bare slabs gain in DFT.", "check_against_measurements": {"summary": "The works were compared with published values for 30 pairs. The 6 pairs of solid elements, whose values rest on estimated surface energies, were 0.27 J/m² off (root mean square), but the 24 of a metal on a carbide, nitride or boride, mostly measured as liquid drops and then raised by 28% (the median by which the solid metals' calculated surface energies exceed their liquids' measured surface tensions), were 1.3 J/m² too high on average, and their differences hardly beat predicting none (1.15 against 1.26 J/m²). The work functions of 41 faces, nearly all of elements, were 0.31 eV off, and 0.11 eV too low on average. Works between other compounds, and the distance, are unchecked. About a fifth of the library was added after this comparison: most of its magnets, ordered alloys and semimetals, every crystal of over 24 atoms, and those with Pr, Nd or a noble gas.", "properties": {"work of separation": {"bar": "missed, with an error in a change of 1.18 J/m², against a bar of 0.45 and 1.44 for predicting no change", "least_change_taken_as_resolved": "1.45 J/m²"}, "contact potential": {"bar": "missed, with an error in a change of 0.41 eV, against a bar of 0.30 and 0.82 for predicting no change", "least_change_taken_as_resolved": "0.45 eV"}}}, "warnings": ["Nothing tests whether the two crystals would react, or whether this interface could be grown. Other faces, endings or oxygen contents can give very different values."], "caution": "Some of these results are doubtful; see the notes after them.", "substrate": {"formula": "CoGa3", "space_group": "P4_2/mnm", "lattice_lengths_A": [6.161, 6.161, 6.355], "face": "(111)", "cells_in_the_ending": 1, "outer_planes_before_relaxing": "CoGa₂, Co₂Ga₃ at 0.9 Å, Ga at 1.1 Å, CoGa₂ at 1.8 Å", "bare_work_function_eV": 4.63}, "film": {"formula": "C", "space_group": "P6_3/mmc", "lattice_lengths_A": [2.456, 2.456, 6.64], "face": "(0001)", "cells_in_the_ending": 1, "outer_planes_before_relaxing": "C₂, C₂ at 3.3 Å", "note": "The lattice lengths are the unstrained crystal's, and the bare levels the strained film's.", "bare_work_function_eV": 4.26}, "fit": "13 cells of C(0001) on 1 of CoGa₃(111), with [2-750] along [1-10], in 67.1 Å² and 168 atoms; the film is strained by +0.5% and −1.6% in the plane and +0.2% along its normal", "values": {"work_of_separation_J_per_m2": 0.35, "shortest_distance_across_A": 3.23, "contact_potential_eV": -0.37}, "standard_errors": {"contact_potential_eV": 0.09}, "definitions": {"work_of_separation_J_per_m2": "The energy to part the interface into two relaxed slabs, with the film still strained.", "shortest_distance_across_A": "The shortest distance between an atom of the substrate and one of the film.", "contact_potential_eV": "The film's work function less the substrate's, on the bare faces that join.", "standard_errors": "Rough allowances for tied endings, a field in a slab, charge in r²SCAN's bands or a semimetal's gap on the k-mesh. They aren't statistical, and leave out the method's own error."}, "search": ["the learned potential PET-MAD, with D3's dispersion, relaxed 64 placings of 3 pairs of endings, and has a work of separation of 0.20 J/m² for this one", "CoGa₃ ends, before relaxing and in one cell of its face, in CoGa₂, Co₂Ga₃ at 0.9 Å, Ga at 1.1 Å, CoGa₂ at 1.8 Å", "C ends, before relaxing and in one cell of its face, in C₂, C₂ at 3.3 Å"], "other_endings": ["in the same DFT with CoGa₃ ending in Ga₃, Ga at 0.3 Å, CoGa₂ at 1.1 Å, Co₂Ga₃ at 1.9 Å, which ranks 0.06 J/m² behind: contact potential −0.17 eV and work of separation 0.28 J/m² (its joined cell's furthest atom, of Ga, moved 0.97 Å)", "in the same DFT with CoGa₃ ending in Ga₂, CoGa₂ at 1.0 Å, Co₂Ga₃ at 1.8 Å, Ga at 2.0 Å, which ranks 0.11 J/m² behind: contact potential −0.19 eV and work of separation 0.31 J/m² (its joined cell's furthest atom, of Ga, moved 1.01 Å)"], "bonding": "shortest distance across 3.23 Å (C–Ga, the film's atom first); contacts within 1.17 times their covalent radii and 0.7 Å of both atoms' shortest: none", "structure": {"cell_A": [[8.713, 0.0, 0.0], [4.356, 7.705, 0.0], [0.0, 0.0, 40.32]], "symbols": "Ga Ga Ga Ga Ga Ga Co Ga Co Co Ga Ga Ga Co Ga Ga Ga Ga Ga Ga Ga Ga Co Ga Co Co Ga Ga Ga Co Ga Ga Ga Ga Ga Ga Ga Ga Co Ga Co Co Ga Ga Ga Co Ga Ga Ga Ga Ga Ga Ga Ga Co Ga Co Co Ga Ga Ga Co Ga Ga C C C C C C C C C C C C C C C C C C C C C C C C C C C C C C C C C C C C C C C C C C C C C C C C C C C C C C C C C C C C C C C C C C C C C C C C C C C C C C C C C C C C C C C C C C C C C C C C C C C C C C C C", "substrate_atoms": 64, "positions_from_the_learned_potential_A": [[8.71, 4.56, 6.55], [10.91, 5.87, 6.88], [6.52, 5.87, 6.88], [4.36, 7.01, 7.22], [5.69, 3.4, 7.93], [3.01, 3.4, 7.93], [4.36, 1.49, 8.16], [8.71, 6.82, 8.37], [10.02, 4.75, 8.84], [7.4, 4.75, 8.84], [6.58, 0.84, 8.41], [2.13, 0.84, 8.41], [8.71, 2.73, 8.81], [8.71, 0.42, 9.36], [11.71, 6.11, 9.69], [5.71, 6.11, 9.69], [4.35, 1.81, 10.39], [6.57, 3.5, 10.58], [2.14, 3.5, 10.58], [8.71, 5.34, 10.73], [1.36, 0.93, 11.31], [7.35, 0.93, 11.31], [4.36, 6.63, 11.67], [4.36, 4.33, 12.15], [5.71, 2.31, 12.36], [3.0, 2.31, 12.36], [6.53, 6.16, 12.36], [10.89, 6.16, 12.36], [4.36, 0.28, 12.57], [8.71, 5.69, 13.04], [7.39, 3.65, 13.28], [10.03, 3.65, 13.28], [4.36, 7.01, 13.99], [2.18, 1.07, 14.15], [6.53, 1.07, 14.15], [4.36, 2.84, 14.32], [10.03, 6.21, 15.03], [7.39, 6.21, 15.03], [8.71, 4.15, 15.24], [8.71, 1.86, 15.68], [5.71, 7.57, 15.93], [11.72, 7.57, 15.93], [2.18, 3.72, 16.0], [6.53, 3.72, 16.0], [4.36, 5.54, 16.21], [4.36, 3.24, 16.65], [2.99, 1.24, 16.97], [5.72, 1.24, 16.97], [8.71, 4.52, 17.53], [10.86, 6.35, 17.7], [6.56, 6.35, 17.7], [8.71, 0.39, 17.9], [5.7, 3.7, 18.82], [3.01, 3.71, 18.82], [4.36, 1.7, 18.9], [8.71, 7.13, 19.55], [9.99, 5.12, 19.4], [7.44, 5.12, 19.4], [6.47, 1.32, 19.87], [2.23, 1.32, 19.86], [8.71, 3.09, 19.95], [8.71, 0.67, 20.15], [11.71, 6.41, 20.29], [5.72, 6.41, 20.29], [3.32, 0.71, 33.77], [6.68, 7.42, 33.77], [3.33, 0.73, 30.26], [1.98, 1.13, 30.26], [3.32, 0.74, 26.8], [6.68, 7.45, 26.81], [3.3, 0.75, 23.39], [1.95, 1.15, 23.4], [7.01, 6.04, 33.77], [6.01, 5.05, 33.77], [7.01, 6.06, 30.26], [5.67, 6.46, 30.26], [7.01, 6.07, 26.8], [6.01, 5.08, 26.8], [6.98, 6.09, 23.4], [5.64, 6.49, 23.41], [6.34, 3.67, 33.77], [5.34, 2.68, 33.77], [6.34, 3.69, 30.26], [5.0, 4.09, 30.26], [6.34, 3.7, 26.8], [5.34, 2.71, 26.8], [6.31, 3.72, 23.38], [4.97, 4.12, 23.38], [0.98, 0.11, 33.77], [4.33, 6.83, 33.77], [0.98, 0.14, 30.26], [8.35, 0.53, 30.26], [0.98, 0.15, 26.8], [4.33, 6.86, 26.81], [0.95, 0.16, 23.41], [8.32, 0.56, 23.4], [4.66, 5.45, 33.77], [3.66, 4.46, 33.77], [4.67, 5.47, 30.26], [3.32, 5.87, 30.26], [4.66, 5.48, 26.81], [3.66, 4.49, 26.8], [4.64, 5.5, 23.39], [12.01, 5.89, 23.4], [3.99, 3.08, 33.77], [2.99, 2.09, 33.77], [4.0, 3.1, 30.26], [2.65, 3.5, 30.26], [4.0, 3.11, 26.8], [2.99, 2.12, 26.8], [3.97, 3.12, 23.37], [2.63, 3.52, 23.38], [11.7, 7.23, 33.77], [10.7, 6.24, 33.77], [11.71, 7.25, 30.26], [10.36, 7.65, 30.26], [11.7, 7.25, 26.81], [10.7, 6.27, 26.8], [11.68, 7.28, 23.41], [10.33, 7.67, 23.38], [11.03, 4.86, 33.77], [10.03, 3.86, 33.77], [11.04, 4.88, 30.26], [9.69, 5.28, 30.26], [11.03, 4.89, 26.8], [10.03, 3.89, 26.8], [11.0, 4.9, 23.39], [9.66, 5.3, 23.4], [1.65, 2.49, 33.77], [9.36, 1.49, 33.77], [1.65, 2.51, 30.26], [9.02, 2.9, 30.26], [1.65, 2.52, 26.8], [9.36, 1.52, 26.81], [1.62, 2.53, 23.39], [8.99, 2.93, 23.4], [9.36, 6.63, 33.77], [8.35, 5.64, 33.77], [9.36, 6.65, 30.26], [8.02, 7.05, 30.26], [9.35, 6.66, 26.8], [8.35, 5.67, 26.8], [9.33, 6.68, 23.39], [7.99, 7.08, 23.39], [8.69, 4.26, 33.77], [7.68, 3.27, 33.77], [8.69, 4.28, 30.26], [7.35, 4.68, 30.26], [8.68, 4.29, 26.8], [7.68, 3.3, 26.8], [8.66, 4.31, 23.4], [7.32, 4.71, 23.4], [8.01, 1.89, 33.77], [7.01, 0.9, 33.77], [8.02, 1.91, 30.26], [6.68, 2.31, 30.26], [8.01, 1.92, 26.81], [7.01, 0.93, 26.8], [7.99, 1.94, 23.4], [6.65, 2.34, 23.38], [5.67, 1.3, 33.77], [4.67, 0.31, 33.77], [5.67, 1.32, 30.26], [4.33, 1.72, 30.26], [5.67, 1.33, 26.8], [4.67, 0.34, 26.8], [5.64, 1.34, 23.38], [4.3, 1.75, 23.38]], "relaxed_positions_A": [[8.71, 4.56, 6.55], [10.91, 5.87, 6.88], [6.52, 5.87, 6.88], [4.36, 7.01, 7.22], [5.69, 3.4, 7.93], [3.01, 3.4, 7.93], [4.36, 1.49, 8.16], [8.71, 6.82, 8.37], [10.02, 4.75, 8.84], [7.4, 4.75, 8.84], [6.58, 0.84, 8.41], [2.13, 0.84, 8.41], [8.71, 2.73, 8.81], [8.71, 0.42, 9.36], [11.71, 6.11, 9.69], [5.71, 6.11, 9.69], [4.35, 1.81, 10.39], [6.57, 3.5, 10.58], [2.14, 3.5, 10.58], [8.71, 5.34, 10.73], [1.36, 0.93, 11.31], [7.35, 0.93, 11.31], [4.36, 6.63, 11.67], [4.36, 4.33, 12.15], [5.71, 2.31, 12.36], [3.0, 2.31, 12.36], [6.53, 6.16, 12.36], [10.89, 6.16, 12.36], [4.36, 0.28, 12.57], [8.71, 5.69, 13.04], [7.39, 3.65, 13.28], [10.03, 3.65, 13.28], [4.36, 7.01, 13.99], [2.18, 1.07, 14.15], [6.53, 1.07, 14.15], [4.36, 2.84, 14.32], [10.03, 6.21, 15.03], [7.39, 6.21, 15.03], [8.71, 4.15, 15.28], [8.72, 1.85, 15.63], [5.72, 7.57, 15.94], [11.71, 7.57, 15.94], [2.2, 3.75, 16.02], [6.52, 3.75, 16.03], [4.37, 5.55, 16.23], [4.36, 3.25, 16.69], [3.0, 1.25, 16.99], [5.73, 1.26, 17.01], [8.71, 4.51, 17.58], [10.84, 6.42, 17.75], [6.61, 6.44, 17.76], [8.71, 0.4, 17.89], [5.71, 3.69, 18.89], [3.02, 3.7, 18.88], [4.36, 1.7, 18.91], [8.72, 7.15, 19.65], [9.99, 5.13, 19.44], [7.44, 5.14, 19.44], [6.5, 1.36, 19.92], [2.23, 1.37, 19.94], [8.72, 3.09, 20.04], [8.73, 0.65, 20.1], [11.67, 6.48, 20.32], [5.75, 6.46, 20.32], [3.33, 0.61, 33.67], [6.69, 7.32, 33.67], [3.34, 0.63, 30.16], [2.0, 1.03, 30.16], [3.33, 0.82, 26.84], [6.68, 7.54, 26.85], [3.31, 0.71, 23.52], [1.97, 1.11, 23.55], [7.02, 5.94, 33.67], [6.02, 4.95, 33.67], [7.03, 5.96, 30.16], [5.68, 6.36, 30.16], [7.01, 6.16, 26.85], [6.01, 5.17, 26.85], [6.99, 6.04, 23.53], [5.65, 6.44, 23.55], [6.35, 3.57, 33.67], [5.35, 2.58, 33.67], [6.35, 3.59, 30.16], [5.01, 3.99, 30.16], [6.34, 3.79, 26.84], [5.34, 2.79, 26.84], [6.32, 3.67, 23.51], [4.98, 4.07, 23.51], [0.99, 0.02, 33.67], [4.34, 6.73, 33.67], [0.99, 0.04, 30.16], [8.36, 0.44, 30.16], [0.98, 0.23, 26.85], [4.33, 6.94, 26.85], [0.96, 0.12, 23.56], [8.33, 0.51, 23.57], [4.68, 5.35, 33.67], [3.67, 4.36, 33.67], [4.68, 5.37, 30.16], [3.34, 5.77, 30.16], [4.67, 5.56, 26.85], [3.66, 4.57, 26.85], [4.65, 5.45, 23.54], [12.02, 5.85, 23.54], [4.0, 2.98, 33.67], [3.0, 1.99, 33.67], [4.01, 3.0, 30.16], [2.67, 3.4, 30.16], [4.0, 3.19, 26.84], [2.99, 2.2, 26.84], [3.98, 3.08, 23.51], [2.64, 3.48, 23.52], [11.71, 7.13, 33.67], [10.71, 6.14, 33.67], [11.72, 7.15, 30.16], [10.37, 7.55, 30.16], [11.7, 7.34, 26.85], [10.7, 6.35, 26.85], [11.68, 7.23, 23.55], [10.34, 7.63, 23.53], [11.04, 4.76, 33.67], [10.04, 3.77, 33.67], [11.05, 4.78, 30.16], [9.7, 5.18, 30.16], [11.04, 4.97, 26.85], [10.03, 3.98, 26.85], [11.02, 4.86, 23.53], [9.68, 5.26, 23.53], [1.66, 2.39, 33.67], [9.37, 1.4, 33.67], [1.66, 2.41, 30.16], [9.03, 2.81, 30.16], [1.65, 2.6, 26.85], [9.36, 1.61, 26.85], [1.63, 2.49, 23.54], [9.0, 2.89, 23.54], [9.37, 6.54, 33.67], [8.36, 5.54, 33.67], [9.37, 6.56, 30.16], [8.03, 6.95, 30.16], [9.36, 6.75, 26.85], [8.35, 5.76, 26.84], [9.34, 6.63, 23.52], [8.0, 7.03, 23.52], [8.7, 4.16, 33.67], [7.69, 3.17, 33.67], [8.7, 4.19, 30.16], [7.36, 4.58, 30.16], [8.69, 4.38, 26.85], [7.68, 3.39, 26.85], [8.67, 4.27, 23.53], [7.33, 4.66, 23.52], [8.03, 1.79, 33.67], [7.02, 0.8, 33.67], [8.03, 1.82, 30.16], [6.69, 2.21, 30.16], [8.02, 2.01, 26.85], [7.02, 1.02, 26.85], [8.0, 1.89, 23.54], [6.66, 2.3, 23.52], [5.68, 1.2, 33.67], [4.68, 0.21, 33.67], [5.68, 1.22, 30.16], [4.34, 1.62, 30.16], [5.67, 1.42, 26.84], [4.67, 0.43, 26.84], [5.65, 1.3, 23.51], [4.31, 1.7, 23.5]], "largest_force_eV_per_A": 0.146}, "notes_on_the_results": {"warnings": ["C has few states at its Fermi level, which its faces, strain or doping can therefore move, and it's calculated without spin–orbit coupling. On this k-mesh its slab shows a gap of 0.19 eV, within which that level is unsure, and the standard errors allow half of it."]}, "run_times": ["structure search with the learned potential PET-MAD and D3 (168 atoms): 849 s on 16 vCPUs (AMD EPYC).", "r²SCAN+rVV10 relaxation of a slab in our DFT code, 7 runs (64 to 168 atoms): 65 to 434 s each on 16 vCPUs (AMD EPYC, Intel Xeon).", "r²SCAN+rVV10 single point of a slab in our DFT code, 6 runs (64 to 168 atoms): 111 to 692 s each on 60 vCPUs (AMD EPYC).", "r²SCAN+rVV10 single point of a slab in our DFT code (104 atoms): 227 s on 16 vCPUs (AMD EPYC)."]}